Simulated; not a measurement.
{"formula": "ScP5", "space_group": "P2_1/m", "property": "band gap", "method": {"name": "HSE06, without phonons or spin–orbit coupling, but for the values that name the coupling", "program": "dft"}, "notes": ["HSE06's band edges were sought on its k-mesh, at points where the ground state's bands lie at or near their edges, and where its own levels pointed to a narrower gap. So a place that symmetry doesn't fix is usually taken from those bands, and is only rough.", "Coordinates of k are in the reciprocal axes of the conventional cell."], "values": {"band_gap_eV": 0.78, "gap_type": "indirect", "valence_top_at": "zone-boundary point k = (0.5, 0, 0)", "conduction_bottom_at": "near k = (0, 0.17, 0.5)", "least_direct_gap_eV": 1.19, "least_direct_gap_at": "near k = (0, 0.19, 0.5)", "band_gap_with_spin_orbit_eV": 0.78}, "structure": {"cell": {"a": 4.824, "b": 9.172, "c": 5.213, "beta": 103.18}, "sites": [["Sc", "2e", -0.0054, 0.25, 0.3465], ["P", "2e", 0.2624, 0.25, 0.8835], ["P", "4f", 0.2778, 0.5273, 0.4045], ["P", "4f", 0.3825, 0.5949, 0.04]], "relaxed_in": "r²SCAN", "starting_structure": "a calculated one, made by putting other elements into a structure from the Materials Project or the Crystallography Open Database and relaxing it with the learned potential PET-OMat"}, "ground_state": {"method": "r²SCAN", "program": "dft", "energy_above_hull_meV_per_atom": 44, "band_gap_eV": 0.44, "magnetic_order": "none"}, "notes_on_the_results": {"notes": ["Spin–orbit coupling doesn't change the gap in r²SCAN on this structure, and so is taken not to change HSE06's."], "on_the_method": {"known_error": "In our tests on 27 semiconductors to which it gave under 1 eV, HSE06 missed the measured gap by 0.2 eV on average."}}, "run_times": {"this_property": ["HSE06 single point with band energies (12 atoms, 72 k-points, bands at 7 k-points): 23 s on 16 vCPUs (AMD EPYC).", "r²SCAN+SOC single point with band energies (12 atoms, 60 k-points, with a search for the band edges over many further k-points): 18 s on 16 vCPUs (AMD EPYC).", "Together these used 11 vCPU-minutes.", "Of these, the runs added for a study of the band edges with spin–orbit coupling (methods run: r²SCAN+SOC) used 4.8 vCPU-minutes.", "A calculation may also rest on runs that weren't added for it."]}}